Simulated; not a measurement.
{"material": "amorphous Si₄₅Te₅₅", "nominal_atomic_percent": {"Si": 45.0, "Te": 55.0}, "how_its_cells_were_made": "A learned potential (a NEP) cooled 6 melts of about 100 atoms (starting temperature 1200 K) at 0.7 K/ps, under 0.3 GPa, and another, PET-MAD, annealed them. VASP, in r²SCAN+rVV10 without spin, then relaxed each glass's atoms and volume at 0 K. The melts were cooled under a load, which was chosen to bring six trial glasses near their measured densities. So fast a quench leaves more disorder than a real glass has, and the composition may really crystallise or unmix.", "cells": 6, "density": {"method": "The volume that VASP's r²SCAN+rVV10 gave after the learned potential's quench.", "known_error": "It was about 4% under the measured density in 32 chalcogenide glasses and films.", "g_per_cm3": 4.16}, "thermal_conductivity": {"method": "Calculated by the harmonic theory of Allen and Feldman, in r²SCAN+rVV10 without spin, by our plane-wave PAW DFT code. That relaxed each cell's atoms again at its volume, to 0.003 eV/Å, and found its force constants by perturbation theory, at 300 eV and Γ. They were interpolated to 4×4×4 wavevectors, with the long-ranged forces of the Born charges. A mode's diffusivity sums its couplings to the others by the heat flux, and we gave that sum's delta function a Gaussian's standard deviation of 0.4 to 0.42 meV, which is four spacings of the lower half of the modes. The modes have Bose–Einstein statistics, and the structure is frozen at every temperature. Anharmonicity, the long free paths of sound waves, any electrons' heat and a film's interfaces are left out.", "known_error": "It usually reads low, and it failed its check on changes. For about 35 chalcogenide glasses and films at room temperature, it gave a median of about 0.75 of the measured value, and 0.6 to 1.15 for eight in ten. Most bulk selenides read about 0.7, as did Ge₂Sb₂Te₅, the best-measured film, while one laboratory's films and two Te-rich glasses mostly read high. It followed the changes among bulk Ge–Ga–Se glasses, but among like tellurides it did worse than assuming none. Other temperatures are unchecked, and many such glasses soften or crystallise below 600 K.", "numerical_tests": "In tests on about ten chalcogenide cells, another k-point moved the value at 300 K by up to 4%, and the recommended 500 eV by about 1% at most. Leaving out the Born charges' forces lowered it by 2 to 6%. VASP's force constants, with our own sum, gave 7% more in one cell. Twice the atoms moved GeSe₂'s by −1 ± 3%.", "at_300_k_w_per_m_k": 0.131, "its_standard_error_over_the_cells": 0.003, "by_cell_at_300_k_w_per_m_k": {"1": 0.14, "2": 0.129, "3": 0.132, "4": 0.137, "5": 0.125, "6": 0.122}, "thermal_diffusivity_at_300_k_mm2_per_s": 0.116, "by_temperature_w_per_m_k": {"100 K": 0.113, "150 K": 0.122, "200 K": 0.126, "250 K": 0.129, "300 K": 0.131, "400 K": 0.133, "500 K": 0.134, "600 K": 0.134}}, "minimum_thermal_conductivity": {"method": "Cahill and Pohl's formula, for comparison, with the speeds of sound from Voigt's averages of VASP's r²SCAN+rVV10 elastic constants. For those a learned potential proposed how the ions follow a strain.", "known_error": "It reads high. For about 35 chalcogenides, the value at 300 K was a median 1.3 times the measured one, and 1.1 to 2.1 for eight in ten. Such cells' Young's moduli average about 14% under the measured ones, so the speeds are probably a little low.", "longitudinal_and_transverse_speeds_km_per_s": [2.65, 1.5], "at_300_k_w_per_m_k": 0.3, "at_high_temperature_w_per_m_k": 0.31}, "thermodynamics": {"method": "Our harmonic sums over the same r²SCAN+rVV10 modes of our DFT code, at constant volume.", "known_error": "They weren't checked against measurements. They leave out anharmonicity, expansion, the glass transition and the configurational entropy.", "heat_capacity_j_per_g_k": {"100 K": 0.18, "150 K": 0.22, "200 K": 0.246, "250 K": 0.262, "300 K": 0.272, "400 K": 0.284, "500 K": 0.29, "600 K": 0.293}, "vibrational_entropy_at_300_k_j_per_k_and_mole_of_atoms": 37.2, "zero_point_energy_mev_per_atom": 35.9}, "vibrations": {"method": "Our sums over the same harmonic r²SCAN+rVV10 modes and Allen–Feldman diffusivities of our DFT code, with the cells pooled. A participation ratio is 1 where all atoms share a mode's energy equally.", "known_error": "They weren't checked against measurements. In four cells of various glasses, VASP's wavenumbers agreed within about 5 cm⁻¹ (root mean square). So small a cell describes the lowest band poorly, and overstates a localised mode's participation ratio.", "columns": ["per cent of the modes", "their mean diffusivity in mm²/s", "per cent of the conductivity at 300 K", "their mean participation ratio at Γ", "per cent of the infrared intensity at Γ, by the Born charges of every cell"], "by_wavenumber_per_cm": {"0 to 50": [15.3, 0.294, 43.0, 0.27, 1.2], "50 to 100": [26.8, 0.149, 37.9, 0.32, 4.3], "100 to 150": [11.9, 0.057, 6.4, 0.22, 2.9], "150 to 200": [5.3, 0.029, 1.4, 0.14, 4.1], "200 to 250": [4.6, 0.035, 1.4, 0.15, 10.2], "250 to 300": [5.1, 0.027, 1.1, 0.12, 16.1], "300 to 350": [10.1, 0.058, 4.6, 0.13, 35.9], "350 to 400": [9.7, 0.045, 3.3, 0.12, 17.0], "400 to 450": [5.1, 0.016, 0.5, 0.08, 5.5], "450 to 500": [5.6, 0.01, 0.4, 0.07, 2.7], "500 to 550": [0.4, 0.001, 0.0, 0.05, 0.2]}}, "dielectric_response": {"method": "Perturbation theory in r²SCAN+rVV10 by our DFT code, on one shifted k-point, with the ions' part from the harmonic modes at Γ. One soft mode can dominate that part in a cell, so these are medians over every cell.", "known_error": "These weren't checked against measurements, and defect levels in a quenched cell's gap can inflate them. In 99 chalcogenide cells the electronic constant was a median 6% above that of a method in VASP, and the static one 9%. In cells 1, 2, 3, 4 and 5, the program warned that the k-points may be too few for this response.", "electronic_dielectric_constant": 9.37, "static_dielectric_constant": 11.9, "mean_born_charges_e": {"Si": 1.19, "Te": -0.97}}, "run_times": ["r²SCAN+rVV10 relaxation, perturbation theory with a field and Allen–Feldman sums in our DFT code, 6 runs (100 atoms): 852 to 925 s each on 16 vCPUs (AMD EPYC)."]}